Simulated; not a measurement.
{"material": "amorphous SiO₂/largely crystalline HfO₂ with an oxide layer of 75% Lu and 25% Rb", "family": "dipole layers between amorphous silica and largely crystalline hafnia", "design": {"dopant": "Rb", "codopant": "Lu", "share": 75}, "added_cations_1e14_per_cm2": {"Lu": 5.44, "Rb": 1.81}, "method": "Learned potentials made this structure. NEP89 quenched the two films, and PET-MAD relaxed them, and then, with every mass set to 25 u, melted the middle of the stack at 5000 K, held it at 3200 K for 4.5 ps, cooled it to 1400 K in 9 ps and then to 100 K, and relaxed it. r²SCAN at 500 eV (PAW, Γ point, dipole correction) then relaxed it for up to 12 steps, towards 0.12 eV/Å. Atoms tagged 0 stayed where the potentials put them, and those tagged 2 moved as one body. The undoped stacks' and crystalline oxides' values were calculated beforehand in the DFT code, with the same PAW files. A threshold shift is the vacuum step of a blank, which is the same stack with a layer of HfO₂, less this stack's.", "check_against_measurements": "This method missed its check: for six elements, differences between mean shifts were 0.32 V off, where 0.25 was allowed and predicting no change gives 0.44. That supports a large change's direction, and not its size. The other quantities are unchecked. No measured shift was compared for Lu. No measured shift was compared for Rb.", "limits": "There is no silicon channel, gate metal or fixed charge, and the layer was put at the interface by hand. The potentials have no explicit long-range electrostatics. PET-MAD's energies favour large dipoles more than r²SCAN's do, so it probably exaggerates differences between layers. The slab's free faces can set its gap. The melt's height is fixed by an assumed volume for each oxide, which the added thickness mostly repeats.", "note": "This is one small glass. Its step scatters from glass to glass by 0.6 to 1.2 V, depending on the layer, so only the mean of many is a prediction. A state's shares are as the DFT code divides it among the atoms, and another division would give other shares.", "zero_of_the_shifts": "The blank only adds HfO₂ to HfO₂, which should shift nothing, yet its vacuum step lies 0.26 ± 0.05 V from that of the stack with no layer, for an unknown cause. So the zero of these shifts is unsure by about that much, and those from the blank were mostly more negative than the measured ones.", "threshold_shift_of_all_cells_V": {"mean": -0.663, "standard_error": 0.092, "cells": 127, "mean_from_the_stack_with_no_layer": -0.401}, "r2SCAN": {"vacuum_step_hafnia_less_silica_eV": 1.147, "slab_gap_eV": 3.355, "highest_filled_state_shares": {"Si": 0.0, "O": 0.95, "Hf": 0.05, "Lu": 0.0, "Rb": 0.0}, "lowest_empty_state_shares": {"Si": 0.24, "O": 0.7, "Hf": 0.0, "Lu": 0.0, "Rb": 0.05}, "threshold_shift_V": -2.656, "largest_force_left_eV_per_angstrom": 0.07, "dopants": {"Lu": {"effective_coordination_number": 5.11, "oxygen_bond_angstrom": 2.18, "share_of_its_oxygens_on_Si": 0.48, "share_of_its_oxygens_on_Hf": 0.57}, "Rb": {"effective_coordination_number": 8.37, "oxygen_bond_angstrom": 3.035, "share_of_its_oxygens_on_Si": 0.85, "share_of_its_oxygens_on_Hf": 0.15}}, "Si_O_Si_bridges": 41, "oxygens_on_one_Si": 14, "O_O_bonds": 0}, "structure_from_the_learned_potentials": {"cell_angstrom": [10.5, 10.5, 29.0], "elements": "Si O O O O O O Si O Si O O Si O Si Si O O O O O O O Si O Si Si Si O Si O O Si O Si O O O Si Si O O O O O O Si Si O O O O O O Si Si O O O O O Si Si O O O O Si O Si O Si O Hf Hf O Hf Hf Hf O O Hf Hf O O Hf Hf O Hf O O O O O O O Hf O Hf Hf O O O Hf O O O O O O Hf O O Hf O O O Hf O O O Hf O O O Hf O Hf O O O O O O O Hf Hf O Hf Hf O O O O O O Lu O O Lu O Lu Lu O Lu O Rb O O O Rb Lu", "tags": "000101010101000101100110101010011100000101101001111000110010110010111110122221212221221211212122211112212211221111111222222112211121212112212111111111111111111111", "positions_angstrom": [[4.192, 7.309, 6.228], [10.113, 2.678, 6.904], [5.676, 0.878, 5.106], [6.031, 3.629, 13.014], [7.445, 2.252, 6.611], [9.611, 1.82, 18.78], [2.158, 2.069, 6.382], [6.068, 9.708, 11.279], [2.629, 6.923, 6.0], [4.829, 4.613, 13.462], [1.363, 6.406, 8.328], [2.276, 5.769, 10.611], [7.486, 5.762, 8.562], [6.693, 7.176, 8.449], [5.198, 10.013, 5.925], [8.483, 0.251, 9.786], [8.448, 8.192, 6.361], [7.683, 5.093, 9.993], [8.357, 6.717, 11.943], [10.499, 6.681, 5.961], [5.989, 3.708, 5.238], [3.751, 3.539, 9.98], [0.728, 7.976, 10.376], [3.377, 1.341, 7.178], [9.777, 10.232, 10.675], [1.363, 6.176, 6.701], [9.489, 9.951, 16.279], [5.959, 2.256, 5.988], [6.976, 9.062, 12.474], [1.162, 3.162, 7.064], [6.44, 9.789, 6.946], [0.327, 1.392, 12.964], [0.941, 6.388, 9.954], [7.922, 6.747, 16.562], [8.837, 1.728, 7.209], [5.156, 6.067, 5.868], [8.263, 9.516, 8.764], [6.666, 4.734, 7.608], [5.213, 7.354, 9.066], [3.564, 2.145, 14.748], [4.788, 8.552, 5.322], [7.861, 1.887, 13.652], [4.72, 5.964, 9.679], [4.737, 2.256, 7.088], [7.074, 0.312, 10.545], [1.644, 3.34, 8.62], [6.424, 5.077, 6.014], [1.755, 1.081, 12.362], [8.585, 4.074, 12.256], [4.25, 5.205, 12.076], [2.827, 1.281, 13.563], [8.926, 6.031, 7.879], [8.643, 1.626, 8.816], [3.774, 10.405, 6.594], [7.573, 3.477, 13.434], [8.727, 5.368, 11.238], [4.245, 7.67, 7.826], [7.83, 5.786, 5.514], [5.382, 8.571, 10.198], [1.404, 4.589, 6.378], [0.017, 8.648, 12.902], [0.381, 9.224, 11.432], [8.938, 6.659, 6.368], [8.978, 0.225, 6.596], [5.015, 1.61, 15.037], [2.813, 1.052, 8.675], [10.208, 5.487, 10.473], [2.572, 2.46, 9.64], [1.99, 2.034, 11.047], [3.729, 5.059, 10.577], [5.017, 0.015, 12.164], [8.029, 9.513, 7.154], [3.607, 3.72, 14.14], [9.43, 1.515, 23.467], [4.182, 9.349, 22.366], [0.683, 7.91, 23.891], [5.931, 1.514, 23.468], [2.256, 5.47, 19.67], [9.43, 6.765, 23.466], [4.095, 4.672, 16.711], [2.432, 8.232, 22.074], [7.68, 9.352, 22.37], [2.432, 6.762, 23.463], [10.073, 0.988, 16.227], [0.678, 5.469, 23.833], [0.681, 4.098, 22.365], [3.919, 3.184, 18.233], [7.676, 5.471, 23.84], [1.504, 7.944, 17.784], [0.675, 9.892, 20.007], [7.682, 2.664, 23.894], [8.038, 6.877, 19.388], [5.931, 2.984, 22.078], [2.0, 4.344, 17.943], [7.682, 7.913, 23.894], [4.18, 7.91, 23.892], [7.68, 4.101, 22.368], [2.692, 2.477, 16.103], [4.423, 8.71, 16.866], [5.876, 0.084, 19.769], [4.554, 1.42, 19.108], [2.431, 2.982, 22.073], [4.179, 2.661, 23.892], [7.38, 8.016, 18.01], [7.676, 0.222, 23.842], [9.419, 0.262, 21.883], [7.663, 9.415, 20.202], [0.422, 3.728, 15.585], [0.684, 2.66, 23.891], [2.427, 0.258, 21.881], [2.308, 4.743, 15.797], [7.886, 4.224, 20.264], [5.382, 5.741, 14.429], [2.604, 0.231, 19.664], [5.275, 9.248, 15.242], [9.804, 6.664, 14.443], [3.87, 4.23, 19.922], [0.682, 9.348, 22.366], [9.43, 8.236, 22.078], [5.926, 0.261, 21.882], [0.678, 0.219, 23.835], [4.181, 4.099, 22.365], [2.428, 5.507, 21.881], [0.944, 6.318, 16.474], [0.238, 8.896, 16.189], [5.931, 6.762, 23.467], [5.925, 5.51, 21.88], [1.056, 7.505, 14.719], [2.724, 9.629, 17.996], [0.624, 4.379, 20.29], [4.182, 0.219, 23.838], [0.485, 6.814, 19.193], [5.932, 8.235, 22.079], [4.176, 9.579, 20.316], [9.419, 5.511, 21.881], [7.819, 3.047, 18.764], [9.245, 0.123, 19.721], [9.431, 2.986, 22.078], [2.431, 1.512, 23.465], [9.452, 5.572, 19.774], [4.181, 5.468, 23.836], [8.881, 9.621, 17.806], [2.165, 1.952, 18.827], [2.998, 6.998, 18.618], [2.714, 8.055, 15.953], [2.181, 6.004, 14.2], [6.237, 0.216, 14.045], [1.758, 10.07, 11.674], [6.153, 3.549, 17.805], [9.452, 5.367, 16.032], [5.958, 9.588, 18.037], [6.069, 5.354, 16.405], [0.632, 2.647, 17.587], [8.399, 9.716, 15.092], [9.826, 2.169, 14.513], [5.564, 7.163, 17.404], [1.134, 9.379, 7.896], [7.424, 1.391, 19.769], [9.308, 4.35, 18.01], [8.035, 4.123, 14.878], [4.056, 7.94, 13.08], [8.498, 8.042, 13.526]]}, "structure_after_r2SCAN": {"cell_angstrom": [10.5, 10.5, 29.0], "elements": "Si O O O O O O Si O Si O O Si O Si Si O O O O O O O Si O Si Si Si O Si O O Si O Si O O O Si Si O O O O O O Si Si O O O O O O Si Si O O O O O Si Si O O O O Si O Si O Si O Hf Hf O Hf Hf Hf O O Hf Hf O O Hf Hf O Hf O O O O O O O Hf O Hf Hf O O O Hf O O O O O O Hf O O Hf O O O Hf O O O Hf O O O Hf O Hf O O O O O O O Hf Hf O Hf Hf O O O O O O Lu O O Lu O Lu Lu O Lu O Rb O O O Rb Lu", "tags": "000101010101000101100110101010011100000101101001111000110010110010111110122221212221221211212122211112212211221111111222222112211121212112212111111111111111111111", "positions_angstrom": [[4.192, 7.309, 6.228], [10.113, 2.678, 6.904], [5.676, 0.878, 5.106], [5.891, 3.547, 12.741], [7.445, 2.252, 6.611], [9.331, 1.702, 18.454], [2.158, 2.069, 6.382], [6.02, 9.701, 11.232], [2.629, 6.923, 6.0], [4.707, 4.517, 13.269], [1.363, 6.406, 8.328], [2.196, 5.683, 10.537], [7.486, 5.762, 8.562], [6.693, 7.176, 8.449], [5.198, 10.013, 5.925], [8.454, 0.258, 9.782], [8.448, 8.192, 6.361], [7.651, 5.008, 9.943], [8.087, 6.642, 11.878], [10.499, 6.681, 5.961], [5.989, 3.708, 5.238], [3.766, 3.513, 9.909], [0.638, 7.932, 10.334], [3.377, 1.341, 7.178], [9.763, 10.236, 10.615], [1.363, 6.176, 6.701], [9.322, 9.925, 15.964], [5.959, 2.256, 5.988], [6.879, 8.998, 12.408], [1.162, 3.162, 7.064], [6.44, 9.789, 6.946], [0.25, 1.288, 12.749], [0.863, 6.349, 9.942], [7.732, 6.942, 15.81], [8.837, 1.728, 7.209], [5.156, 6.067, 5.868], [8.263, 9.516, 8.764], [6.666, 4.734, 7.608], [5.213, 7.354, 9.066], [3.482, 2.066, 14.595], [4.788, 8.552, 5.322], [7.715, 1.822, 13.46], [4.672, 5.949, 9.587], [4.737, 2.256, 7.088], [7.036, 0.303, 10.507], [1.644, 3.34, 8.62], [6.424, 5.077, 6.014], [1.718, 0.957, 12.271], [8.521, 3.996, 12.201], [4.169, 5.236, 11.949], [2.736, 1.095, 13.508], [8.926, 6.031, 7.879], [8.643, 1.626, 8.816], [3.774, 10.405, 6.594], [7.394, 3.399, 13.278], [8.628, 5.325, 11.23], [4.245, 7.67, 7.826], [7.83, 5.786, 5.514], [5.325, 8.579, 10.148], [1.404, 4.589, 6.378], [-0.18, 8.595, 12.827], [0.264, 9.171, 11.403], [8.938, 6.659, 6.368], [8.978, 0.225, 6.596], [4.955, 1.608, 14.912], [2.813, 1.052, 8.675], [10.121, 5.484, 10.486], [2.576, 2.444, 9.628], [2.029, 1.965, 11.021], [3.675, 5.043, 10.467], [4.945, 0.024, 12.058], [8.029, 9.513, 7.154], [3.478, 3.592, 13.875], [9.125, 1.372, 23.06], [3.877, 9.206, 21.96], [0.378, 7.767, 23.484], [5.626, 1.371, 23.061], [2.004, 5.399, 19.304], [9.125, 6.622, 23.059], [3.896, 4.622, 16.41], [2.127, 8.089, 21.667], [7.375, 9.209, 21.963], [2.126, 6.619, 23.056], [9.963, 0.924, 15.93], [0.372, 5.326, 23.426], [0.376, 3.955, 21.958], [3.667, 3.062, 17.895], [7.371, 5.328, 23.433], [1.206, 7.885, 17.479], [0.399, 9.73, 19.581], [7.377, 2.521, 23.487], [7.884, 6.706, 18.646], [5.626, 2.841, 21.671], [1.78, 4.289, 17.603], [7.377, 7.77, 23.487], [3.875, 7.767, 23.485], [7.374, 3.958, 21.961], [2.574, 2.408, 15.908], [4.136, 8.548, 16.596], [5.588, -0.049, 19.383], [4.258, 1.283, 18.743], [2.126, 2.839, 21.666], [3.874, 2.518, 23.485], [7.152, 8.005, 17.467], [7.371, 0.079, 23.435], [9.114, 0.12, 21.476], [7.376, 9.251, 19.775], [0.235, 3.673, 15.292], [0.378, 2.517, 23.484], [2.121, 0.115, 21.474], [2.105, 4.68, 15.506], [7.595, 4.134, 19.868], [5.27, 5.636, 14.23], [2.329, 0.132, 19.293], [5.059, 9.128, 15.009], [9.731, 6.376, 14.012], [3.595, 4.128, 19.581], [0.376, 9.205, 21.959], [9.124, 8.093, 21.672], [5.621, 0.118, 21.475], [0.372, 0.076, 23.428], [3.876, 3.956, 21.958], [2.122, 5.364, 21.474], [0.723, 6.253, 16.168], [-0.039, 8.772, 15.816], [5.626, 6.619, 23.06], [5.62, 5.368, 21.473], [0.881, 7.39, 14.373], [2.441, 9.55, 17.615], [0.351, 4.24, 19.852], [3.876, 0.076, 23.431], [0.248, 6.716, 18.887], [5.627, 8.092, 21.672], [3.889, 9.433, 19.904], [9.113, 5.368, 21.474], [7.555, 2.894, 18.427], [8.958, -0.005, 19.36], [9.125, 2.843, 21.672], [2.126, 1.37, 23.058], [9.2, 5.445, 19.398], [3.875, 5.325, 23.43], [8.678, 9.579, 17.449], [1.886, 1.882, 18.536], [2.749, 6.932, 18.206], [2.472, 7.989, 15.59], [2.055, 5.908, 13.902], [6.141, 0.135, 13.964], [1.7, 9.943, 11.604], [5.873, 3.359, 17.496], [9.245, 5.323, 15.736], [5.712, 9.516, 17.628], [5.881, 5.183, 16.182], [0.353, 2.637, 17.358], [8.155, 9.764, 14.849], [9.702, 2.118, 14.23], [5.388, 7.041, 17.073], [1.143, 9.384, 7.998], [7.143, 1.26, 19.44], [9.042, 4.22, 17.648], [7.728, 4.064, 14.742], [3.92, 7.908, 12.874], [8.171, 7.793, 13.646]]}, "run_times": ["melt and quench of 2 cells with the learned potential PET-MAD, 64 runs (162 atoms): 2,003 to 5,338 s each on 4 vCPUs (AMD EPYC, Intel Xeon).", "r²SCAN relaxation, 128 runs (162 atoms): 145 to 901 s each on 16 vCPUs (AMD EPYC, Intel Xeon).", "HSE06 single point, 4 runs (162 atoms): 586 to 920 s each on 16 vCPUs (AMD EPYC, Intel Xeon)."]}